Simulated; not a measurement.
{"formula": "LiSr2CeTe4", "space_group": "P2/m", "property": "band gap", "method": {"name": "HSE06, without phonons or spin–orbit coupling", "program": "dft", "known_error": "We have no test on such magnets, and in our tests on 44 magnetic insulators of 3d metals HSE06 missed the measured gap by 0.7 eV on average."}, "notes": ["Whether the gap is direct is judged in the zone of the magnetic cell, which is twice as large as the crystal's primitive cell and folds its bands.", "Spin–orbit coupling, which is left out, splits a partly filled f shell, and may change this gap markedly.", "The remaining notes are on the crystal's structure and ground state.", "r²SCAN leaves the 4f electron of trivalent Ce at the Fermi level, which can make an insulator a metal. A partly filled 4f shell has several states in r²SCAN, and a calculation can end in one that is up to 0.1 eV per atom above the lowest.", "r²SCAN+rVV10 can choose the wrong magnetic order, or give one to a crystal that really has none."], "caution": "The crystal's structure or ground state is in some doubt; see the notes after the results.", "structure": {"cell": {"a": 7.889, "b": 4.619, "c": 7.934, "beta": 109.05}, "sites": [["Li", "1a", 0, 0, 0], ["Sr", "1f", 0, 0.5, 0.5], ["Sr", "1g", 0.5, 0, 0.5], ["Ce", "1e", 0.5, 0.5, 0], ["Te", "2m", 0.25, 0, 0.7648], ["Te", "2n", 0.2448, 0.5, 0.2349]], "relaxed_in": "r²SCAN+rVV10", "starting_structure": "a calculated one from the Alexandria database"}, "values": {"band_gap_eV": 1.63, "gap_type": "direct", "least_direct_gap_eV": 1.63, "band_gap_with_spin_orbit_eV": null}, "ground_state": {"method": "r²SCAN+rVV10", "program": "dft", "energy_above_hull_meV_per_atom": 39, "band_gap_eV": 0.84, "band_gap_with_spin_orbit_eV": 0.78, "magnetic_order": "antiferromagnetic", "kind_of_order_is_decided_in_this_method": false}, "notes_on_the_results": {"notes": ["HSE06 with spin–orbit coupling isn't set up here for magnets. The change that the coupling makes in r²SCAN+rVV10 would leave a gap of 1.57 eV, but what it does to this partly filled shell there needn't hold in HSE06.", "The remaining notes are on the crystal's structure and ground state.", "The magnetic order is undecided, since the lowest states are too close to rank with confidence."]}, "run_times": {"this_property": ["HSE06 single point with band energies (16 atoms, 20 k-points, bands at 7 k-points, spin-polarised): 8.5 min on 32 vCPUs (Intel Xeon)."]}}